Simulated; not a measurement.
{"formula": "C19H11NO2", "space_group": "Pc", "property": "electric field gradients and quadrupole couplings", "method": {"name": "r²SCAN+rVV10", "program": "dft", "known_error": "In our tests on 74 crystals, 83 quadrupole couplings of various elements lay typically 10% from the measured ones, and within 25% four times in five, though small ones can be far off."}, "notes": ["The gradients are for atoms at rest. Vzz is the tensor's principal value of largest size. A coupling is the size of eQVzz/h, for the isotope's tabulated quadrupole moment Q (Stone, IAEA, INDC(NDS)-0833, 2021). A site's number counts its element's sites in the structure's order.", "Our tests had no ²H, and no ¹⁴N in a molecule. Where water or a CH₃, NH₃ or NH₄ group turns, a measured coupling is an average, and can be far smaller."], "caution": "The crystal's structure or ground state is in some doubt; see the notes after the results.", "structure": {"cell": {"a": 5.772, "b": 3.737, "c": 29.77, "beta": 94.27}, "sites": [["C", "2a", 0, -0.0194, 0], ["C", "2a", 0.0388, 0.4003, 0.8009], ["C", "2a", 0.0741, 0.4096, 0.213], ["C", "2a", 0.2409, 0.4361, 0.2875], ["C", "2a", 0.2622, 0.3364, 0.243], ["C", "2a", 0.4715, 0.1837, 0.9336], ["C", "2a", 0.5093, 0.063, 0.8906], ["C", "2a", 0.5574, 0.458, 0.5904], ["C", "2a", 0.6528, 0.1384, 0.966], ["C", "2a", 0.7201, 0.0961, 0.3811], ["C", "2a", 0.7234, 0.3964, 0.6845], ["C", "2a", 0.7776, 0.3938, 0.1045], ["C", "2a", 0.8434, 0.4508, 0.1515], ["C", "2a", 0.8519, 0.3277, 0.7702], ["C", "2a", 0.8663, -0.0232, 0.9579], ["C", "2a", 0.8646, 0.143, 0.0302], ["C", "2a", 0.8696, 0.4226, 0.7251], ["C", "2a", 0.8994, 0.1419, 0.4141], ["C", "2a", 0.9152, 0.2164, 0.0764], ["H", "2a", 0.028, 0.3266, 0.8359], ["H", "2a", 0.0611, 0.2671, 0.4063], ["H", "2a", 0.0825, 0.1191, 0.0901], ["H", "2a", 0.1726, 0.1215, 0.5085], ["H", "2a", 0.3103, 0.3083, 0.9416], ["H", "2a", 0.3838, 0.3854, 0.3124], ["H", "2a", 0.4168, 0.207, 0.2324], ["H", "2a", 0.3727, 0.0923, 0.8639], ["H", "2a", 0.5512, 0.2839, 0.6795], ["H", "2a", 0.6968, 0.1987, 0.7808], ["H", "2a", 0.7429, 0.1885, 0.3472], ["O", "2a", 0.0579, 0.3318, 0.1681], ["O", "2a", 0.6518, 0.2407, 0.0098], ["N", "2a", 0.3797, 0.3208, 0.582]], "relaxed_in": "r²SCAN+rVV10", "starting_structure": "a measured one from the Crystallography Open Database"}, "values": {"sites": {"C1": {"Vzz_1e21_V_per_m2": 2.21, "asymmetry": 0.31}, "C2": {"Vzz_1e21_V_per_m2": 2.51, "asymmetry": 0.13}, "C3": {"Vzz_1e21_V_per_m2": -3.61, "asymmetry": 0.59}, "C4": {"Vzz_1e21_V_per_m2": 2.51, "asymmetry": 0.12}, "C5": {"Vzz_1e21_V_per_m2": 2.17, "asymmetry": 0.25}, "C6": {"Vzz_1e21_V_per_m2": 2.18, "asymmetry": 0.25}, "C7": {"Vzz_1e21_V_per_m2": 2.68, "asymmetry": 0.09}, "C8": {"Vzz_1e21_V_per_m2": -3.49, "asymmetry": 0.08}, "C9": {"Vzz_1e21_V_per_m2": -3.64, "asymmetry": 0.42}, "C10": {"Vzz_1e21_V_per_m2": 2.56, "asymmetry": 0.1}, "C11": {"Vzz_1e21_V_per_m2": 1.44, "asymmetry": 0.33}, "C12": {"Vzz_1e21_V_per_m2": -1.31, "asymmetry": 0.58}, "C13": {"Vzz_1e21_V_per_m2": -3.16, "asymmetry": 0.79}, "C14": {"Vzz_1e21_V_per_m2": 2.4, "asymmetry": 0.25}, "C15": {"Vzz_1e21_V_per_m2": 2.21, "asymmetry": 0.27}, "C16": {"Vzz_1e21_V_per_m2": -3.39, "asymmetry": 0.79}, "C17": {"Vzz_1e21_V_per_m2": 2.2, "asymmetry": 0.33}, "C18": {"Vzz_1e21_V_per_m2": 2.5, "asymmetry": 0.27}, "C19": {"Vzz_1e21_V_per_m2": 3.17, "asymmetry": 0.44}, "H1": {"Vzz_1e21_V_per_m2": 2.87, "asymmetry": 0.07, "isotope": "2H", "quadrupole_coupling_size_MHz": 0.199, "highest_NQR_line_MHz": 0.152}, "H2": {"Vzz_1e21_V_per_m2": 2.91, "asymmetry": 0.06, "isotope": "2H", "quadrupole_coupling_size_MHz": 0.201, "highest_NQR_line_MHz": 0.154}, "H3": {"Vzz_1e21_V_per_m2": 2.74, "asymmetry": 0.07, "isotope": "2H", "quadrupole_coupling_size_MHz": 0.189, "highest_NQR_line_MHz": 0.145}, "H4": {"Vzz_1e21_V_per_m2": 2.91, "asymmetry": 0.05, "isotope": "2H", "quadrupole_coupling_size_MHz": 0.201, "highest_NQR_line_MHz": 0.153}, "H5": {"Vzz_1e21_V_per_m2": 2.91, "asymmetry": 0.06, "isotope": "2H", "quadrupole_coupling_size_MHz": 0.201, "highest_NQR_line_MHz": 0.154}, "H6": {"Vzz_1e21_V_per_m2": 2.91, "asymmetry": 0.07, "isotope": "2H", "quadrupole_coupling_size_MHz": 0.201, "highest_NQR_line_MHz": 0.154}, "H7": {"Vzz_1e21_V_per_m2": 2.92, "asymmetry": 0.07, "isotope": "2H", "quadrupole_coupling_size_MHz": 0.202, "highest_NQR_line_MHz": 0.155}, "H8": {"Vzz_1e21_V_per_m2": 2.89, "asymmetry": 0.07, "isotope": "2H", "quadrupole_coupling_size_MHz": 0.199, "highest_NQR_line_MHz": 0.153}, "H9": {"Vzz_1e21_V_per_m2": 2.97, "asymmetry": 0.07, "isotope": "2H", "quadrupole_coupling_size_MHz": 0.205, "highest_NQR_line_MHz": 0.157}, "H10": {"Vzz_1e21_V_per_m2": 2.91, "asymmetry": 0.07, "isotope": "2H", "quadrupole_coupling_size_MHz": 0.201, "highest_NQR_line_MHz": 0.154}, "H11": {"Vzz_1e21_V_per_m2": 2.87, "asymmetry": 0.07, "isotope": "2H", "quadrupole_coupling_size_MHz": 0.198, "highest_NQR_line_MHz": 0.152}, "O1": {"Vzz_1e21_V_per_m2": 14.8, "asymmetry": 0.39, "isotope": "17O", "quadrupole_coupling_size_MHz": 9.16, "highest_NQR_line_MHz": 2.67}, "O2": {"Vzz_1e21_V_per_m2": 14.6, "asymmetry": 0.36, "isotope": "17O", "quadrupole_coupling_size_MHz": 9.03, "highest_NQR_line_MHz": 2.64}, "N": {"Vzz_1e21_V_per_m2": -7.96, "asymmetry": 0.11, "Vzz_axis": "towards a neighbouring C", "isotope": "14N", "quadrupole_coupling_size_MHz": 3.93, "highest_NQR_line_MHz": 3.06}}}, "ground_state": {"method": "r²SCAN+rVV10", "program": "dft", "energy_above_hull_meV_per_atom": 266, "magnetic_order": "none"}, "notes_on_the_results": {"notes": ["Among the atoms of N, Vzz lies along 2 different directions.", "By Löwdin's projections, N's p orbital along the axis of Vzz holds 1.49 electrons, and the two across it 1.11 each on average. These counts move charge from anions to cations, so they compare only between sites with like neighbours, and to about 0.03 electron. In our tests such counts followed large changes of a gradient, but not always those of about 10%.", "The remaining notes are on the crystal's structure and ground state.", "Its volume ends 7% smaller than in the measured structure from which it began. The calculation leaves out thermal and zero-point expansion.", "In our tests on crystals of molecules, so narrow a gap in r²SCAN+rVV10 was typically 25 to 40% narrower than HSE06's, which may itself be too narrow."]}, "run_times": {"this_property": ["r²SCAN+rVV10 single point with electric field gradients (66 atoms, 60 k-points): 35 s on 16 vCPUs (AMD EPYC).", "r²SCAN+rVV10 single point (66 atoms, 60 k-points): 42 s on 16 vCPUs (AMD EPYC).", "Together these used 21 vCPU-minutes."]}}